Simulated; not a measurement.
{"formula": "HgCrF6", "space_group": "P-1", "property": "band gap", "method": {"name": "HSE06, without phonons or spin–orbit coupling, but for the values that name the coupling", "program": "dft", "known_error": "In our tests on 44 magnetic insulators of 3d metals, HSE06 missed the measured gap, mostly an edge of absorption, by 0.7 eV on average, and was usually too wide."}, "notes": ["Those differ slightly, which adds to the error of any difference between the runs, and can by itself fail a check.", "The least direct gap is taken within one spin.", "Excitations within a partly filled d shell can absorb light far below this gap.", "That is with the moments along c, and is only an estimate, since a magnet's band edges may be other states in the two methods.", "Coordinates of k are in the reciprocal axes of the conventional cell.", "The remaining notes are on the crystal's structure and ground state.", "r²SCAN+U can choose the wrong magnetic order, or give one to a crystal that really has none.", "With a U, an order of the d orbitals can distort a crystal far more than it really does."], "values": {"band_gap_eV": 2.92, "gap_type": "indirect", "valence_top_at": "Γ", "conduction_bottom_at": "zone-boundary point k = (0.5, 0, −0.5)", "least_direct_gap_eV": 3.0, "least_direct_gap_at": "Γ", "band_gap_with_spin_orbit_eV": 2.89, "sizes_of_the_largest_moments_within_atomic_spheres_μB": {"Cr": 1.64}}, "structure": {"cell": {"a": 5.074, "b": 5.075, "c": 5.599, "alpha": 92.51, "beta": 115.59, "gamma": 118.21}, "sites": [["Hg", "1a", 0, 0, 0], ["Cr", "1g", 0, 0.5, 0.5], ["F", "2i", 0.1583, 0.2928, 0.7132], ["F", "2i", 0.1578, 0.434, 0.2692], ["F", "2i", 0.4157, 0.8649, 0.7191]], "relaxed_in": "r²SCAN+U (U = 1 eV on Cr)", "starting_structure": "a measured one from the Crystallography Open Database"}, "ground_state": {"method": "r²SCAN+U", "program": "dft", "energy_above_hull_meV_per_atom": 0, "band_gap_eV": 1.04, "band_gap_with_spin_orbit_eV": 1.01, "magnetic_order": "ferromagnetic"}, "notes_on_the_results": {"notes": ["Both edges belong to the majority spin.", "The gap with spin–orbit coupling is HSE06's, less the 0.03 eV that the coupling takes from the gap in r²SCAN+U on this structure.", "The remaining notes are on the crystal's structure and ground state.", "The crystal's relaxation began in space group R-3 with 8 atoms in the primitive cell, and didn't keep that symmetry."]}, "run_times": {"this_property": ["HSE06 single point (8 atoms, 4×4×4 k-mesh, spin-polarised): 48 s on 16 vCPUs (Intel Xeon).", "PBEsol+U single point (8 atoms, 3×3×3 k-mesh, spin-polarised): 9 s on 4 vCPUs (Intel Xeon).", "PBEsol+U single point (8 atoms, 3×3×3 k-mesh, spin-polarised): 4 s on 16 vCPUs (Intel Xeon).", "PBEsol+U search for the lowest filling of the orbitals (8 atoms, 3×3×3 k-mesh, spin-polarised, light settings): 35 s on 4 vCPUs (Intel Xeon).", "HSE06 single point (8 atoms, 4×4×4 k-mesh, spin-polarised): 81 s on 16 vCPUs (Intel Xeon).", "Together these used 38 vCPU-minutes."]}}